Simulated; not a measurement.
{"formula": "MgAlCrS4", "space_group": "Imma", "property": "orbital make-up of the electronic states", "method": {"name": "r²SCAN, with Löwdin's projections of the states", "program": "our DFT code", "known_error": "In our tests on 61 crystals, our DFT code and VASP agreed within 0.05 eV on a centre and 1 point on a share nine times in ten, but another choice of orbitals often changes a share by 10 to 60% of itself, and typically moves a centre by 0.1 eV, or by 0.3 for an early metal's d and 0.7 for a metal's p."}, "notes": ["Our DFT code projects the states on free atoms' orbitals, made orthogonal by Löwdin's method, and our own script averages over energy, so counts and shares are approximate.", "A shell's centre is the mean energy of the middle 80% of its filled states, over all its element's atoms, and its marks are the means around their 10% and 90% points. Its count includes its share of the bonds, so a formally empty shell has one too.", "Energies are from the valence-band top, and states are counted down to −17 eV. A shell may have gaps between its marks, so its centre is a mean and needn't be a level. Weight in a distant band can pull a mark far out, and the centre too.", "The shares of the highest filled and the lowest empty state are means over any states that are degenerate with them. Those within 0.3 eV can differ, since a flatter band nearby can outweigh that state.", "The rest of the states lies in shells that aren't named, such as most elements' outer s, or in no orbital, as between the atoms. Most metals' empty p shells aren't projected on, so their neighbours' counts and shares take in part of that weight.", "The remaining notes are on the crystal's structure and ground state.", "r²SCAN can choose the wrong magnetic order, or give one to a crystal that really has none."], "caution": "The crystal's structure or ground state is in some doubt; see the notes after the results.", "structure": {"cell": {"a": 7.103, "b": 7.195, "c": 10.174}, "sites": [["Mg", "4c", 0.25, 0.25, 0.25], ["Al", "4e", 0, 0.25, 0.6363], ["Cr", "4a", 0, 0, 0], ["S", "8h", 0, 0.0055, 0.2375], ["S", "8i", 0.2357, 0.25, 0.9989]], "relaxed_in": "r²SCAN", "starting_structure": "a calculated one from the Alexandria database"}, "values": {"filled_shells": {"Al 3p": {"electrons_per_atom": 1.6, "centre_eV": null, "lower_mark_eV": null, "upper_mark_eV": -2.0}, "Cr 3d": {"electrons_per_atom": 4.6, "centre_eV": -2.0, "lower_mark_eV": -4.8, "upper_mark_eV": -0.6}, "S 3p": {"electrons_per_atom": 4.9, "centre_eV": -2.53, "lower_mark_eV": -4.8, "upper_mark_eV": -0.6}}, "shares_within_0.3_eV_of_the_valence_band_top_percent": {"S 3p": 81, "Cr 3d": 16, "the rest": 2}, "shares_within_0.3_eV_of_the_conduction_band_bottom_percent": {"Cr 3d": 59, "S 3p": 21, "Al 3p": 6, "the rest": 14}, "shares_of_the_highest_filled_state_percent": {"S 3p": 80, "Cr 3d": 18, "the rest": 2}, "shares_of_the_lowest_empty_state_percent": {"Cr 3d": 62, "S 3p": 15, "Al 3p": 7, "the rest": 16}}, "ground_state": {"method": "r²SCAN", "program": "our DFT code", "energy_above_hull_meV_per_atom": 35, "magnetic_order": "antiferromagnetic"}, "notes_on_the_results": {"notes": ["Part of Al 3p lies far down, among the s bands, which pull its lower mark down to −12.7 eV, and can pull its centre too, which comes out at −6.81 eV, so neither is given as a value.", "The remaining notes are on the crystal's structure and ground state.", "Another structure of this formula, one from the Materials Project in space group Imma too but with its atoms arranged differently, lies 29 meV per atom below the crystal.", "Without a U, the gap in r²SCAN of a compound with moments on an open d shell can be several times too narrow."]}, "run_times": {"this_property": ["Our DFT code, r²SCAN single point with density of states (28 atoms, 48 k-points, 384-point k-mesh for the density of states, spin-polarised): 2.0 min on 16 vCPUs (AMD EPYC)."]}}